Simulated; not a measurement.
{"formula": "SrBiO3", "space_group": "R-3c", "property": "band gap", "method": {"name": "HSE06, without phonons or spin–orbit coupling, but for the values that name the coupling", "program": "dft", "known_error": "In our tests HSE06 closed several narrow gaps, of up to 0.3 eV, and an optical one of 0.75 eV. A zero can also be false where the real crystal has a lower symmetry."}, "notes": ["The calculation keeps the crystal's symmetry, so it could miss a gap that needs orbitals or charges to order, or atoms to pair."], "caution": "The crystal's structure or ground state is in some doubt; see the notes after the results.", "values": {"band_gap_eV": 0.0, "band_gap_with_spin_orbit_eV": 0.0}, "structure": {"cell": {"a": 6.078, "c": 14.659}, "sites": [["Sr", "6a", 0, 0, 0.25], ["Bi", "6b", 0, 0, 0], ["O", "18e", 0.4115, 0, 0.25]], "relaxed_in": "r²SCAN", "starting_structure": "a calculated one from the Open Quantum Materials Database"}, "ground_state": {"method": "r²SCAN", "program": "dft", "energy_above_hull_meV_per_atom": 48, "band_gap_eV": 0.0, "band_gap_with_spin_orbit_eV": 0.0, "magnetic_order": "none"}, "notes_on_the_results": {"notes": ["When HSE06 is made self-consistent with spin–orbit coupling, there is still no gap.", "The remaining notes are on the crystal's structure and ground state.", "The crystal lies 48 meV per atom above another structure of this formula, a measured one (COD 1008815) in space group P2_1/c.", "By the formula's charges, its Bi has a partly filled s shell, so in the real crystal those ions may split into two valences and open a gap. In our tests BaBiO₃, SrBiO₃ and BiO₂ were metals with one Bi site, but had gaps in lower forms with two."]}, "run_times": {"this_property": ["HSE06 single point with band energies (10 atoms, 98 k-points, bands at 9 k-points): 1.7 min on 16 vCPUs (AMD EPYC).", "r²SCAN+SOC single point with band energies (10 atoms, 6×6×6 k-mesh, with a search for the band edges over many further k-points): 19 s on 16 vCPUs (AMD EPYC).", "HSE06+SOC single point with band energies (10 atoms, 98 k-points, bands at 2 k-points): 3.8 min on 16 vCPUs (AMD EPYC).", "Together these used 92 vCPU-minutes."]}}